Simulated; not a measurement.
{"material": "amorphous Sn₀.₈Si₀.₂O₂ on GaN", "family": "amorphous insulators on GaN and silicon carbide", "design": {"channel": "GaN", "host": "Sn", "guest": "Si", "share": 0.2, "nitrogen": 0}, "what": "one periodic stack of amorphous Sn₀.₈Si₀.₂O₂ and GaN(0001), with two interfaces", "formula": "Ga120Sn32H18N120O89Si8", "method": "Quenched from the melt with the learned potential PET-MAD, and partly relaxed in r²SCAN with the channel's inner planes held. The barriers use this stack's line-up, HSE06 edges for the channel, and dielectric-dependent PBE0 edges for the vibrating glass. The channel is two mirrored halves, whose backs are capped with hydrogen and face each other across a gap.", "check_against_measurements": {"summary": "Barriers for holes were compared with 18 photoemission values from three groups, mostly of simple oxides on GaN. A change of insulator within one group's values was 0.63 eV off, against 1.03 eV for predicting no change, but among the metal oxides alone it was hardly better than predicting no change. Barriers for electrons failed the same check (1.6 eV off, no better than no change), and oxynitrides, the interface's own dipole and the other properties are unchecked.", "properties": {"barrier for holes": {"bar": "missed, with an error in a change of 0.63 eV, where 0.5 was allowed and predicting no change gives 1.03", "least_change_taken_as_resolved": "0.65 eV"}}, "failed": {"barrier for electrons": "an error in a change of 1.63 eV, against a bar of 0.50 and 1.60 for predicting no change"}}, "known_limit": "Against 12 measured cases on GaN and SiC, ten of this method's conduction edges were within about 0.8 eV, as often high as low. MgO's was about 3 eV too low, and that of an oxide of Al and Ti 1.5 eV too high. So a change in the barrier for electrons between insulators was no better than predicting none.", "caveats": ["By our own rule, a cell is partly crystallised if its cations' strongest Bragg peak is over half a perfect crystal's. Glassy ones have 0.15 to 0.4 of it, and some lie between.", "The hybrid's gaps of these glasses can miss those of real films by about 2 eV either way. Silica's is 9.9 eV against a measured 8.9 (Afanas'ev and Stesmans, 2000), and MgO's barriers on GaN are 2.3 eV for holes and 0.1 for electrons, against a measured 1.2 and 2.8 (Supardan and colleagues, 2019)."], "quench_ps": 13.8, "partly_crystallised": false, "strongest_bragg_peak_of_the_cations": 0.196, "barriers_ev": {"electrons": -0.779, "holes": 1.691}, "r2scan_gap_at_one_k_point_ev": 1.343, "largest_force_left_ev_angstrom": 0.098, "structure_from_learned_potential": {"lattice_angstrom": [[9.567, 5.524, 0.0], [-9.567, 5.524, 0.0], [0.0, 0.0, 48.534]], "sites_fractional": [["Ga", 0.9967, 0.4985, 0.576], ["Ga", 0.1659, 0.8316, 0.5779], ["Ga", 0.9967, 0.9991, 0.5773], ["Ga", 0.161, 0.3256, 0.5792], ["Ga", 0.3292, 0.6608, 0.5806], ["Ga", 0.3275, 0.1624, 0.5784], ["Ga", 0.4918, 0.4928, 0.5773], ["Ga", 0.6635, 0.8283, 0.5803], ["Ga", 0.4941, 0.0004, 0.5782], ["Ga", 0.663, 0.3352, 0.5779], ["Ga", 0.8347, 0.6666, 0.5757], ["Ga", 0.8241, 0.1635, 0.5779], ["N", 0.1662, 0.6643, 0.5651], ["N", 0.3307, 0.9982, 0.5637], ["N", 0.1635, 0.1641, 0.5645], ["N", 0.3251, 0.4952, 0.5649], ["N", 0.4966, 0.8315, 0.5673], ["N", 0.4949, 0.3272, 0.5643], ["N", 0.6622, 0.6612, 0.5651], ["N", 0.8265, 0.9971, 0.5652], ["N", 0.6595, 0.166, 0.5647], ["N", 0.8298, 0.498, 0.5638], ["N", 0.0009, 0.8341, 0.564], ["N", 0.9952, 0.3293, 0.5649], ["Ga", 0.1676, 0.6669, 0.525], ["Ga", 0.3333, 0.0002, 0.5245], ["Ga", 0.1668, 0.1668, 0.5247], ["Ga", 0.3315, 0.4993, 0.525], ["Ga", 0.4994, 0.833, 0.5259], ["Ga", 0.4992, 0.332, 0.5246], ["Ga", 0.6656, 0.666, 0.5248], ["Ga", 0.8321, 0.9995, 0.525], ["Ga", 0.6655, 0.1666, 0.5247], ["Ga", 0.8326, 0.4993, 0.524], ["Ga", 0.0012, 0.8341, 0.5243], ["Ga", 0.9998, 0.3324, 0.5248], ["N", 0.0, 0.5, 0.5114], ["N", 0.1667, 0.8333, 0.5114], ["N", 0.0, 0.0, 0.5114], ["N", 0.1667, 0.3333, 0.5114], ["N", 0.3333, 0.6667, 0.5114], ["N", 0.3333, 0.1667, 0.5114], ["N", 0.5, 0.5, 0.5114], ["N", 0.6667, 0.8333, 0.5114], ["N", 0.5, 0.0, 0.5114], ["N", 0.6667, 0.3333, 0.5114], ["N", 0.8333, 0.6667, 0.5114], ["N", 0.8333, 0.1667, 0.5114], ["Ga", 0.0, 0.5, 0.4711], ["Ga", 0.1667, 0.8333, 0.4711], ["Ga", 0.0, 0.0, 0.4711], ["Ga", 0.1667, 0.3333, 0.4711], ["Ga", 0.3333, 0.6667, 0.4711], ["Ga", 0.3333, 0.1667, 0.4711], ["Ga", 0.5, 0.5, 0.4711], ["Ga", 0.6667, 0.8333, 0.4711], ["Ga", 0.5, 0.0, 0.4711], ["Ga", 0.6667, 0.3333, 0.4711], ["Ga", 0.8333, 0.6667, 0.4711], ["Ga", 0.8333, 0.1667, 0.4711], ["N", 0.1667, 0.6667, 0.4579], ["N", 0.3333, 1.0, 0.4579], ["N", 0.1667, 0.1667, 0.4579], ["N", 0.3333, 0.5, 0.4579], ["N", 0.5, 0.8333, 0.4579], ["N", 0.5, 0.3333, 0.4579], ["N", 0.6667, 0.6667, 0.4579], ["N", 0.8333, 1.0, 0.4579], ["N", 0.6667, 0.1667, 0.4579], ["N", 0.8333, 0.5, 0.4579], ["N", 0.0, 0.8333, 0.4579], ["N", 1.0, 0.3333, 0.4579], ["Ga", 0.1667, 0.6667, 0.4176], ["Ga", 0.3333, 1.0, 0.4176], ["Ga", 0.1667, 0.1667, 0.4176], ["Ga", 0.3333, 0.5, 0.4176], ["Ga", 0.5, 0.8333, 0.4176], ["Ga", 0.5, 0.3333, 0.4176], ["Ga", 0.6667, 0.6667, 0.4176], ["Ga", 0.8333, 1.0, 0.4176], ["Ga", 0.6667, 0.1667, 0.4176], ["Ga", 0.8333, 0.5, 0.4176], ["Ga", 0.0, 0.8333, 0.4176], ["Ga", 1.0, 0.3333, 0.4176], ["N", 0.0, 0.5, 0.4044], ["N", 0.1667, 0.8333, 0.4044], ["N", 0.0, 0.0, 0.4044], ["N", 0.1667, 0.3333, 0.4044], ["N", 0.3333, 0.6667, 0.4044], ["N", 0.3333, 0.1667, 0.4044], ["N", 0.5, 0.5, 0.4044], ["N", 0.6667, 0.8333, 0.4044], ["N", 0.5, 0.0, 0.4044], ["N", 0.6667, 0.3333, 0.4044], ["N", 0.8333, 0.6667, 0.4044], ["N", 0.8333, 0.1667, 0.4044], ["Ga", 0.0, 0.5, 0.3641], ["Ga", 0.1667, 0.8333, 0.3641], ["Ga", 0.0, 0.0, 0.3641], ["Ga", 0.1667, 0.3333, 0.3641], ["Ga", 0.3333, 0.6667, 0.3641], ["Ga", 0.3333, 0.1667, 0.3641], ["Ga", 0.5, 0.5, 0.3641], ["Ga", 0.6667, 0.8333, 0.3641], ["Ga", 0.5, 0.0, 0.3641], ["Ga", 0.6667, 0.3333, 0.3641], ["Ga", 0.8333, 0.6667, 0.3641], ["Ga", 0.8333, 0.1667, 0.3641], ["N", 0.1667, 0.6667, 0.3509], ["N", 0.3333, 1.0, 0.3509], ["N", 0.1667, 0.1667, 0.3509], ["N", 0.3333, 0.5, 0.3509], ["N", 0.5, 0.8333, 0.3509], ["N", 0.5, 0.3333, 0.3509], ["N", 0.6667, 0.6667, 0.3509], ["N", 0.8333, 1.0, 0.3509], ["N", 0.6667, 0.1667, 0.3509], ["N", 0.8333, 0.5, 0.3509], ["N", 0.0, 0.8333, 0.3509], ["N", 1.0, 0.3333, 0.3509], ["H", 0.3333, 1.0, 0.3298], ["H", 0.1667, 0.1667, 0.3298], ["H", 0.3333, 0.5, 0.3298], ["H", 0.5, 0.8333, 0.3298], ["H", 0.6667, 0.6667, 0.3298], ["H", 0.6667, 0.1667, 0.3298], ["H", 0.8333, 0.5, 0.3298], ["H", 0.0, 0.8333, 0.3298], ["H", 1.0, 0.3333, 0.3298], ["Ga", 0.0057, 0.5132, 0.0017], ["Ga", 0.1744, 0.8264, 0.9951], ["Ga", 0.0031, 0.9999, 0.9987], ["Ga", 0.1658, 0.3367, 0.0005], ["Ga", 0.3348, 0.6679, 0.9974], ["Ga", 0.3438, 0.1734, 0.9991], ["Ga", 0.5057, 0.5052, 0.9999], ["Ga", 0.6689, 0.836, 0.9996], ["Ga", 0.5012, 0.0091, 0.9993], ["Ga", 0.6757, 0.3395, 0.0031], ["Ga", 0.8351, 0.6717, 0.0021], ["Ga", 0.8364, 0.1704, 0.9991], ["N", 0.1774, 0.6725, 0.0145], ["N", 0.3345, 0.0048, 0.0124], ["N", 0.1707, 0.169, 0.0116], ["N", 0.3345, 0.5016, 0.0126], ["N", 0.5021, 0.8393, 0.0114], ["N", 0.5061, 0.3387, 0.014], ["N", 0.6674, 0.6719, 0.0143], ["N", 0.8386, 0.0034, 0.0129], ["N", 0.6725, 0.1695, 0.0143], ["N", 0.8362, 0.5074, 0.0157], ["N", 0.0101, 0.8371, 0.0113], ["N", 0.0007, 0.3393, 0.0125], ["Ga", 0.1692, 0.6689, 0.0534], ["Ga", 0.333, 0.0001, 0.0524], ["Ga", 0.1675, 0.1665, 0.0526], ["Ga", 0.3335, 0.5012, 0.0528], ["Ga", 0.4996, 0.8338, 0.0522], ["Ga", 0.5003, 0.3339, 0.0536], ["Ga", 0.6663, 0.6672, 0.0538], ["Ga", 0.834, 0.0002, 0.0529], ["Ga", 0.6673, 0.1662, 0.0537], ["Ga", 0.8338, 0.501, 0.0546], ["Ga", 0.0033, 0.8344, 0.0523], ["Ga", 0.9997, 0.3341, 0.0531], ["N", 0.0, 0.5, 0.0667], ["N", 0.1667, 0.8333, 0.0667], ["N", 0.0, 0.0, 0.0667], ["N", 0.1667, 0.3333, 0.0667], ["N", 0.3333, 0.6667, 0.0667], ["N", 0.3333, 0.1667, 0.0667], ["N", 0.5, 0.5, 0.0667], ["N", 0.6667, 0.8333, 0.0667], ["N", 0.5, 0.0, 0.0667], ["N", 0.6667, 0.3333, 0.0667], ["N", 0.8333, 0.6667, 0.0667], ["N", 0.8333, 0.1667, 0.0667], ["Ga", 0.0, 0.5, 0.107], ["Ga", 0.1667, 0.8333, 0.107], ["Ga", 0.0, 0.0, 0.107], ["Ga", 0.1667, 0.3333, 0.107], ["Ga", 0.3333, 0.6667, 0.107], ["Ga", 0.3333, 0.1667, 0.107], ["Ga", 0.5, 0.5, 0.107], ["Ga", 0.6667, 0.8333, 0.107], ["Ga", 0.5, 0.0, 0.107], ["Ga", 0.6667, 0.3333, 0.107], ["Ga", 0.8333, 0.6667, 0.107], ["Ga", 0.8333, 0.1667, 0.107], ["N", 0.1667, 0.6667, 0.1202], ["N", 0.3333, 1.0, 0.1202], ["N", 0.1667, 0.1667, 0.1202], ["N", 0.3333, 0.5, 0.1202], ["N", 0.5, 0.8333, 0.1202], ["N", 0.5, 0.3333, 0.1202], ["N", 0.6667, 0.6667, 0.1202], ["N", 0.8333, 1.0, 0.1202], ["N", 0.6667, 0.1667, 0.1202], ["N", 0.8333, 0.5, 0.1202], ["N", 0.0, 0.8333, 0.1202], ["N", 1.0, 0.3333, 0.1202], ["Ga", 0.1667, 0.6667, 0.1605], ["Ga", 0.3333, 1.0, 0.1605], ["Ga", 0.1667, 0.1667, 0.1605], ["Ga", 0.3333, 0.5, 0.1605], ["Ga", 0.5, 0.8333, 0.1605], ["Ga", 0.5, 0.3333, 0.1605], ["Ga", 0.6667, 0.6667, 0.1605], ["Ga", 0.8333, 1.0, 0.1605], ["Ga", 0.6667, 0.1667, 0.1605], ["Ga", 0.8333, 0.5, 0.1605], ["Ga", 0.0, 0.8333, 0.1605], ["Ga", 1.0, 0.3333, 0.1605], ["N", 0.0, 0.5, 0.1737], ["N", 0.1667, 0.8333, 0.1737], ["N", 0.0, 0.0, 0.1737], ["N", 0.1667, 0.3333, 0.1737], ["N", 0.3333, 0.6667, 0.1737], ["N", 0.3333, 0.1667, 0.1737], ["N", 0.5, 0.5, 0.1737], ["N", 0.6667, 0.8333, 0.1737], ["N", 0.5, 0.0, 0.1737], ["N", 0.6667, 0.3333, 0.1737], ["N", 0.8333, 0.6667, 0.1737], ["N", 0.8333, 0.1667, 0.1737], ["Ga", 0.0, 0.5, 0.214], ["Ga", 0.1667, 0.8333, 0.214], ["Ga", 0.0, 0.0, 0.214], ["Ga", 0.1667, 0.3333, 0.214], ["Ga", 0.3333, 0.6667, 0.214], ["Ga", 0.3333, 0.1667, 0.214], ["Ga", 0.5, 0.5, 0.214], ["Ga", 0.6667, 0.8333, 0.214], ["Ga", 0.5, 0.0, 0.214], ["Ga", 0.6667, 0.3333, 0.214], ["Ga", 0.8333, 0.6667, 0.214], ["Ga", 0.8333, 0.1667, 0.214], ["N", 0.1667, 0.6667, 0.2272], ["N", 0.3333, 1.0, 0.2272], ["N", 0.1667, 0.1667, 0.2272], ["N", 0.3333, 0.5, 0.2272], ["N", 0.5, 0.8333, 0.2272], ["N", 0.5, 0.3333, 0.2272], ["N", 0.6667, 0.6667, 0.2272], ["N", 0.8333, 1.0, 0.2272], ["N", 0.6667, 0.1667, 0.2272], ["N", 0.8333, 0.5, 0.2272], ["N", 0.0, 0.8333, 0.2272], ["N", 1.0, 0.3333, 0.2272], ["H", 0.3333, 1.0, 0.2483], ["H", 0.1667, 0.1667, 0.2483], ["H", 0.3333, 0.5, 0.2483], ["H", 0.5, 0.8333, 0.2483], ["H", 0.6667, 0.6667, 0.2483], ["H", 0.6667, 0.1667, 0.2483], ["H", 0.8333, 0.5, 0.2483], ["H", 0.0, 0.8333, 0.2483], ["H", 1.0, 0.3333, 0.2483], ["Sn", 0.2025, 0.6162, 0.7569], ["O", 0.6041, 0.3674, 0.8175], ["O", 0.0033, 0.6422, 0.6681], ["Sn", 0.8265, 0.8229, 0.9375], ["O", 0.4118, 0.5258, 0.664], ["O", 0.9758, 0.9688, 0.8369], ["O", 0.7987, 0.5642, 0.7473], ["O", 0.0951, 0.2639, 0.6151], ["O", 0.8508, 0.5777, 0.8083], ["Sn", 0.0305, 0.0428, 0.7978], ["O", 0.2531, 0.9869, 0.898], ["O", 0.6181, 0.8361, 0.7522], ["Sn", 0.8163, 0.1904, 0.6947], ["Sn", 0.8896, 0.4672, 0.733], ["Sn", 0.9761, 0.3278, 0.6348], ["Sn", 0.8429, 0.8248, 0.8667], ["O", 0.1535, 0.7644, 0.8587], ["O", 0.6648, 0.3615, 0.6167], ["O", 0.3852, 0.6101, 0.764], ["Si", 0.5697, 0.8648, 0.8409], ["Sn", 0.3289, 0.1361, 0.6888], ["O", 0.7184, 0.3618, 0.966], ["Sn", 0.8103, 0.7945, 0.6371], ["O", 0.4592, 0.0704, 0.7379], ["O", 0.8624, 0.6574, 0.8663], ["O", 0.6974, 0.2568, 0.858], ["O", 0.6921, 0.1167, 0.7666], ["O", 0.9856, 0.9828, 0.8888], ["O", 0.2092, 0.8408, 0.6144], ["O", 0.7959, 0.6696, 0.9646], ["O", 0.7206, 0.2682, 0.7235], ["O", 0.5824, 0.5941, 0.7801], ["O", 0.8743, 0.6826, 0.6133], ["Sn", 0.9973, 0.1548, 0.9368], ["O", 0.2649, 0.8645, 0.9617], ["O", 0.4256, 0.4265, 0.6116], ["O", 0.9628, 0.397, 0.7025], ["O", 0.0757, 0.2232, 0.8236], ["O", 0.9829, 0.491, 0.614], ["Sn", 0.1281, 0.5916, 0.6883], ["O", 0.3593, 0.3911, 0.8225], ["O", 0.0035, 0.4475, 0.7638], ["O", 0.8407, 0.2896, 0.8141], ["O", 0.5543, 0.0769, 0.9632], ["O", 0.674, 0.8101, 0.8504], ["O", 0.8501, 0.0717, 0.7187], ["O", 0.6539, 0.0197, 0.8256], ["Sn", 0.2639, 0.9733, 0.7527], ["O", 0.7077, 0.7267, 0.9027], ["Sn", 0.6924, 0.4865, 0.7824], ["Si", 0.753, 0.1744, 0.8376], ["O", 0.4776, 0.0363, 0.6173], ["Sn", 0.5643, 0.2367, 0.939], ["O", 0.6869, 0.1763, 0.9155], ["O", 0.8231, 0.3501, 0.6569], ["O", 0.9922, 0.1789, 0.773], ["O", 0.7937, 0.1815, 0.615], ["O", 0.018, 0.2603, 0.9005], ["Sn", 0.3741, 0.4746, 0.7057], ["O", 0.2867, 0.1119, 0.615], ["O", 0.252, 0.2046, 0.8698], ["O", 0.3041, 0.9882, 0.6615], ["Sn", 0.5105, 0.4211, 0.6454], ["Sn", 0.3314, 0.9272, 0.8676], ["O", 0.1524, 0.314, 0.9614], ["O", 0.1965, 0.518, 0.7984], ["Sn", 0.7786, 0.4741, 0.8435], ["O", 0.0862, 0.6465, 0.7255], ["O", 0.2094, 0.7137, 0.9133], ["O", 0.987, 0.9889, 0.9594], ["Sn", 0.0557, 0.0985, 0.6474], ["Sn", 0.3356, 0.3611, 0.9437], ["Si", 0.3107, 0.9894, 0.6286], ["Sn", 0.3979, 0.5633, 0.8052], ["O", 0.8621, 0.9078, 0.7778], ["O", 0.3979, 0.0923, 0.8427], ["O", 0.6757, 0.845, 0.9615], ["O", 0.15, 0.4679, 0.6563], ["O", 0.9419, 0.4739, 0.8646], ["O", 0.315, 0.6558, 0.9601], ["O", 0.4649, 0.7513, 0.8185], ["Sn", 0.4339, 0.285, 0.8421], ["O", 0.4617, 0.8725, 0.9262], ["O", 0.9321, 0.9135, 0.6662], ["O", 0.5883, 0.4493, 0.864], ["O", 0.4967, 0.5096, 0.9626], ["O", 0.6432, 0.0842, 0.6729], ["O", 0.3207, 0.7061, 0.671], ["Sn", 0.8576, 0.303, 0.8914], ["O", 0.2386, 0.5311, 0.7176], ["O", 0.4046, 0.3183, 0.7097], ["O", 0.9459, 0.1848, 0.6634], ["O", 0.3387, 0.6318, 0.6175], ["Si", 0.6118, 0.1821, 0.75], ["O", 0.9406, 0.4723, 0.9163], ["Sn", 0.019, 0.3357, 0.797], ["O", 0.3913, 0.2195, 0.9613], ["Si", 0.307, 0.7735, 0.9408], ["O", 0.3885, 0.4663, 0.9084], ["O", 0.8566, 0.1604, 0.8605], ["O", 0.2021, 0.0045, 0.7168], ["Si", 0.5509, 0.6737, 0.7534], ["O", 0.5485, 0.6061, 0.724], ["O", 0.966, 0.9728, 0.6144], ["Sn", 0.8605, 0.5359, 0.6406], ["Sn", 0.0394, 0.1475, 0.8634], ["O", 0.2333, 0.2146, 0.6657], ["O", 0.2013, 0.0513, 0.7827], ["O", 0.5935, 0.2979, 0.7661], ["Sn", 0.8584, 0.5447, 0.9448], ["O", 0.443, 0.2432, 0.9071], ["O", 0.2607, 0.8076, 0.7684], ["O", 0.8134, 0.9924, 0.9197], ["O", 0.1911, 0.1767, 0.9226], ["Si", 0.3137, 0.5924, 0.6491], ["Sn", 0.6371, 0.1893, 0.6411], ["Sn", 0.0378, 0.6579, 0.8909], ["O", 0.943, 0.7236, 0.9204], ["Si", 0.2775, 0.1417, 0.8996], ["O", 0.8452, 0.1601, 0.9608], ["Sn", 0.5805, 0.5204, 0.9008], ["Sn", 0.7936, 0.0168, 0.7568], ["O", 0.6574, 0.7937, 0.6172], ["Sn", 0.6534, 0.9973, 0.9395], ["O", 0.0161, 0.6019, 0.9697], ["O", 0.4838, 0.8852, 0.8657], ["O", 0.6787, 0.4425, 0.9212], ["O", 0.7047, 0.5818, 0.6539], ["O", 0.5128, 0.2601, 0.663]]}, "structure_after_r2scan": {"lattice_angstrom": [[9.567, 5.524, 0.0], [-9.567, 5.524, 0.0], [0.0, 0.0, 48.534]], "sites_fractional": [["Ga", 0.997, 0.4982, 0.5759], ["Ga", 0.1654, 0.8308, 0.5775], ["Ga", 0.996, 0.9978, 0.577], ["Ga", 0.1605, 0.3243, 0.579], ["Ga", 0.3288, 0.659, 0.5815], ["Ga", 0.3268, 0.1618, 0.5782], ["Ga", 0.4918, 0.4929, 0.5767], ["Ga", 0.6632, 0.827, 0.5803], ["Ga", 0.4938, 0.9996, 0.578], ["Ga", 0.661, 0.334, 0.5777], ["Ga", 0.8348, 0.6656, 0.5756], ["Ga", 0.8232, 0.1627, 0.5774], ["N", 0.1668, 0.6638, 0.5653], ["N", 0.3306, 0.9981, 0.5638], ["N", 0.1629, 0.1629, 0.5645], ["N", 0.3244, 0.4947, 0.5651], ["N", 0.4958, 0.8301, 0.5677], ["N", 0.4938, 0.3267, 0.5642], ["N", 0.663, 0.6611, 0.5651], ["N", 0.826, 0.9964, 0.5653], ["N", 0.6587, 0.1656, 0.5647], ["N", 0.8292, 0.4965, 0.564], ["N", 0.0004, 0.8332, 0.5639], ["N", 0.995, 0.3285, 0.565], ["Ga", 0.168, 0.6669, 0.525], ["Ga", 0.3333, 0.0003, 0.5243], ["Ga", 0.1668, 0.1668, 0.5245], ["Ga", 0.3313, 0.4994, 0.525], ["Ga", 0.4992, 0.8325, 0.5259], ["Ga", 0.499, 0.3319, 0.5244], ["Ga", 0.6659, 0.6662, 0.5247], ["Ga", 0.8319, 0.9993, 0.5249], ["Ga", 0.6653, 0.1666, 0.5245], ["Ga", 0.8325, 0.4992, 0.524], ["Ga", 0.001, 0.834, 0.5241], ["Ga", 0.9999, 0.3324, 0.5247], ["N", 0.0, 0.5, 0.5114], ["N", 0.1667, 0.8333, 0.5114], ["N", 0.0, 0.0, 0.5114], ["N", 0.1667, 0.3333, 0.5114], ["N", 0.3333, 0.6667, 0.5114], ["N", 0.3333, 0.1667, 0.5114], ["N", 0.5, 0.5, 0.5114], ["N", 0.6667, 0.8333, 0.5114], ["N", 0.5, 0.0, 0.5114], ["N", 0.6667, 0.3333, 0.5114], ["N", 0.8333, 0.6667, 0.5114], ["N", 0.8333, 0.1667, 0.5114], ["Ga", 0.0, 0.5, 0.4711], ["Ga", 0.1667, 0.8333, 0.4711], ["Ga", 0.0, 0.0, 0.4711], ["Ga", 0.1667, 0.3333, 0.4711], ["Ga", 0.3333, 0.6667, 0.4711], ["Ga", 0.3333, 0.1667, 0.4711], ["Ga", 0.5, 0.5, 0.4711], ["Ga", 0.6667, 0.8333, 0.4711], ["Ga", 0.5, 0.0, 0.4711], ["Ga", 0.6667, 0.3333, 0.4711], ["Ga", 0.8333, 0.6667, 0.4711], ["Ga", 0.8333, 0.1667, 0.4711], ["N", 0.1667, 0.6667, 0.4579], ["N", 0.3333, 1.0, 0.4579], ["N", 0.1667, 0.1667, 0.4579], ["N", 0.3333, 0.5, 0.4579], ["N", 0.5, 0.8333, 0.4579], ["N", 0.5, 0.3333, 0.4579], ["N", 0.6667, 0.6667, 0.4579], ["N", 0.8333, 1.0, 0.4579], ["N", 0.6667, 0.1667, 0.4579], ["N", 0.8333, 0.5, 0.4579], ["N", 0.0, 0.8333, 0.4579], ["N", 1.0, 0.3333, 0.4579], ["Ga", 0.1667, 0.6667, 0.4176], ["Ga", 0.3333, 1.0, 0.4176], ["Ga", 0.1667, 0.1667, 0.4176], ["Ga", 0.3333, 0.5, 0.4176], ["Ga", 0.5, 0.8333, 0.4176], ["Ga", 0.5, 0.3333, 0.4176], ["Ga", 0.6667, 0.6667, 0.4176], ["Ga", 0.8333, 1.0, 0.4176], ["Ga", 0.6667, 0.1667, 0.4176], ["Ga", 0.8333, 0.5, 0.4176], ["Ga", 0.0, 0.8333, 0.4176], ["Ga", 1.0, 0.3333, 0.4176], ["N", 0.0, 0.5, 0.4044], ["N", 0.1667, 0.8333, 0.4044], ["N", 0.0, 0.0, 0.4044], ["N", 0.1667, 0.3333, 0.4044], ["N", 0.3333, 0.6667, 0.4044], ["N", 0.3333, 0.1667, 0.4044], ["N", 0.5, 0.5, 0.4044], ["N", 0.6667, 0.8333, 0.4044], ["N", 0.5, 0.0, 0.4044], ["N", 0.6667, 0.3333, 0.4044], ["N", 0.8333, 0.6667, 0.4044], ["N", 0.8333, 0.1667, 0.4044], ["Ga", 0.0, 0.5, 0.3641], ["Ga", 0.1667, 0.8333, 0.3641], ["Ga", 0.0, 0.0, 0.3641], ["Ga", 0.1667, 0.3333, 0.3641], ["Ga", 0.3333, 0.6667, 0.3641], ["Ga", 0.3333, 0.1667, 0.3641], ["Ga", 0.5, 0.5, 0.3641], ["Ga", 0.6667, 0.8333, 0.3641], ["Ga", 0.5, 0.0, 0.3641], ["Ga", 0.6667, 0.3333, 0.3641], ["Ga", 0.8333, 0.6667, 0.3641], ["Ga", 0.8333, 0.1667, 0.3641], ["N", 0.1667, 0.6667, 0.3509], ["N", 0.3333, 1.0, 0.3509], ["N", 0.1667, 0.1667, 0.3509], ["N", 0.3333, 0.5, 0.3509], ["N", 0.5, 0.8333, 0.3509], ["N", 0.5, 0.3333, 0.3509], ["N", 0.6667, 0.6667, 0.3509], ["N", 0.8333, 1.0, 0.3509], ["N", 0.6667, 0.1667, 0.3509], ["N", 0.8333, 0.5, 0.3509], ["N", 0.0, 0.8333, 0.3509], ["N", 1.0, 0.3333, 0.3509], ["H", 0.3333, 1.0, 0.3298], ["H", 0.1667, 0.1667, 0.3298], ["H", 0.3333, 0.5, 0.3298], ["H", 0.5, 0.8333, 0.3298], ["H", 0.6667, 0.6667, 0.3298], ["H", 0.6667, 0.1667, 0.3298], ["H", 0.8333, 0.5, 0.3298], ["H", 0.0, 0.8333, 0.3298], ["H", 1.0, 0.3333, 0.3298], ["Ga", 0.0058, 0.5118, 0.002], ["Ga", 0.177, 0.8277, 0.9956], ["Ga", 0.003, 0.9981, 0.9992], ["Ga", 0.1663, 0.3356, 0.0005], ["Ga", 0.3345, 0.6668, 0.9976], ["Ga", 0.344, 0.1726, 0.9994], ["Ga", 0.5054, 0.5041, 0.0002], ["Ga", 0.6687, 0.835, 0.0002], ["Ga", 0.5027, 0.0083, 0.9999], ["Ga", 0.6755, 0.3384, 0.0034], ["Ga", 0.8348, 0.6702, 0.0025], ["Ga", 0.8369, 0.1691, 0.9994], ["N", 0.1772, 0.6718, 0.0145], ["N", 0.3356, 0.0041, 0.0125], ["N", 0.1709, 0.1678, 0.0116], ["N", 0.3345, 0.5007, 0.0126], ["N", 0.5021, 0.8381, 0.0116], ["N", 0.5063, 0.3379, 0.014], ["N", 0.6674, 0.6709, 0.0143], ["N", 0.8388, 0.0023, 0.013], ["N", 0.6734, 0.1691, 0.0143], ["N", 0.8365, 0.5063, 0.0156], ["N", 0.0101, 0.8355, 0.0114], ["N", 0.0014, 0.338, 0.0124], ["Ga", 0.1691, 0.6687, 0.0535], ["Ga", 0.3331, 0.0, 0.0527], ["Ga", 0.1675, 0.1665, 0.0528], ["Ga", 0.3334, 0.501, 0.0529], ["Ga", 0.4995, 0.8336, 0.0525], ["Ga", 0.5004, 0.334, 0.0538], ["Ga", 0.6662, 0.667, 0.054], ["Ga", 0.8339, 0.0002, 0.0531], ["Ga", 0.6675, 0.1662, 0.0539], ["Ga", 0.8338, 0.5009, 0.0548], ["Ga", 0.0031, 0.8341, 0.0525], ["Ga", 0.9997, 0.3339, 0.0532], ["N", 0.0, 0.5, 0.0667], ["N", 0.1667, 0.8333, 0.0667], ["N", 0.0, 0.0, 0.0667], ["N", 0.1667, 0.3333, 0.0667], ["N", 0.3333, 0.6667, 0.0667], ["N", 0.3333, 0.1667, 0.0667], ["N", 0.5, 0.5, 0.0667], ["N", 0.6667, 0.8333, 0.0667], ["N", 0.5, 0.0, 0.0667], ["N", 0.6667, 0.3333, 0.0667], ["N", 0.8333, 0.6667, 0.0667], ["N", 0.8333, 0.1667, 0.0667], ["Ga", 0.0, 0.5, 0.107], ["Ga", 0.1667, 0.8333, 0.107], ["Ga", 0.0, 0.0, 0.107], ["Ga", 0.1667, 0.3333, 0.107], ["Ga", 0.3333, 0.6667, 0.107], ["Ga", 0.3333, 0.1667, 0.107], ["Ga", 0.5, 0.5, 0.107], ["Ga", 0.6667, 0.8333, 0.107], ["Ga", 0.5, 0.0, 0.107], ["Ga", 0.6667, 0.3333, 0.107], ["Ga", 0.8333, 0.6667, 0.107], ["Ga", 0.8333, 0.1667, 0.107], ["N", 0.1667, 0.6667, 0.1202], ["N", 0.3333, 1.0, 0.1202], ["N", 0.1667, 0.1667, 0.1202], ["N", 0.3333, 0.5, 0.1202], ["N", 0.5, 0.8333, 0.1202], ["N", 0.5, 0.3333, 0.1202], ["N", 0.6667, 0.6667, 0.1202], ["N", 0.8333, 1.0, 0.1202], ["N", 0.6667, 0.1667, 0.1202], ["N", 0.8333, 0.5, 0.1202], ["N", 0.0, 0.8333, 0.1202], ["N", 1.0, 0.3333, 0.1202], ["Ga", 0.1667, 0.6667, 0.1605], ["Ga", 0.3333, 1.0, 0.1605], ["Ga", 0.1667, 0.1667, 0.1605], ["Ga", 0.3333, 0.5, 0.1605], ["Ga", 0.5, 0.8333, 0.1605], ["Ga", 0.5, 0.3333, 0.1605], ["Ga", 0.6667, 0.6667, 0.1605], ["Ga", 0.8333, 1.0, 0.1605], ["Ga", 0.6667, 0.1667, 0.1605], ["Ga", 0.8333, 0.5, 0.1605], ["Ga", 0.0, 0.8333, 0.1605], ["Ga", 1.0, 0.3333, 0.1605], ["N", 0.0, 0.5, 0.1737], ["N", 0.1667, 0.8333, 0.1737], ["N", 0.0, 0.0, 0.1737], ["N", 0.1667, 0.3333, 0.1737], ["N", 0.3333, 0.6667, 0.1737], ["N", 0.3333, 0.1667, 0.1737], ["N", 0.5, 0.5, 0.1737], ["N", 0.6667, 0.8333, 0.1737], ["N", 0.5, 0.0, 0.1737], ["N", 0.6667, 0.3333, 0.1737], ["N", 0.8333, 0.6667, 0.1737], ["N", 0.8333, 0.1667, 0.1737], ["Ga", 0.0, 0.5, 0.214], ["Ga", 0.1667, 0.8333, 0.214], ["Ga", 0.0, 0.0, 0.214], ["Ga", 0.1667, 0.3333, 0.214], ["Ga", 0.3333, 0.6667, 0.214], ["Ga", 0.3333, 0.1667, 0.214], ["Ga", 0.5, 0.5, 0.214], ["Ga", 0.6667, 0.8333, 0.214], ["Ga", 0.5, 0.0, 0.214], ["Ga", 0.6667, 0.3333, 0.214], ["Ga", 0.8333, 0.6667, 0.214], ["Ga", 0.8333, 0.1667, 0.214], ["N", 0.1667, 0.6667, 0.2272], ["N", 0.3333, 1.0, 0.2272], ["N", 0.1667, 0.1667, 0.2272], ["N", 0.3333, 0.5, 0.2272], ["N", 0.5, 0.8333, 0.2272], ["N", 0.5, 0.3333, 0.2272], ["N", 0.6667, 0.6667, 0.2272], ["N", 0.8333, 1.0, 0.2272], ["N", 0.6667, 0.1667, 0.2272], ["N", 0.8333, 0.5, 0.2272], ["N", 0.0, 0.8333, 0.2272], ["N", 1.0, 0.3333, 0.2272], ["H", 0.3333, 1.0, 0.2483], ["H", 0.1667, 0.1667, 0.2483], ["H", 0.3333, 0.5, 0.2483], ["H", 0.5, 0.8333, 0.2483], ["H", 0.6667, 0.6667, 0.2483], ["H", 0.6667, 0.1667, 0.2483], ["H", 0.8333, 0.5, 0.2483], ["H", 0.0, 0.8333, 0.2483], ["H", 1.0, 0.3333, 0.2483], ["Sn", 0.205, 0.5996, 0.7561], ["O", 0.6025, 0.3613, 0.8143], ["O", 0.0151, 0.6435, 0.6689], ["Sn", 0.8238, 0.8169, 0.938], ["O", 0.4054, 0.5063, 0.6636], ["O", 0.9729, 0.9561, 0.8382], ["O", 0.8, 0.5625, 0.7455], ["O", 0.0979, 0.2635, 0.6156], ["O", 0.8565, 0.5816, 0.8102], ["Sn", 0.0365, 0.0276, 0.7998], ["O", 0.2554, 0.9825, 0.8971], ["O", 0.6536, 0.8179, 0.7438], ["Sn", 0.8157, 0.1763, 0.6948], ["Sn", 0.8773, 0.442, 0.7362], ["Sn", 0.9746, 0.3251, 0.6343], ["Sn", 0.8398, 0.8155, 0.868], ["O", 0.1437, 0.7583, 0.8585], ["O", 0.656, 0.3572, 0.6168], ["O", 0.4033, 0.6257, 0.7621], ["Si", 0.5689, 0.8578, 0.8407], ["Sn", 0.3295, 0.1247, 0.6894], ["O", 0.7154, 0.3574, 0.966], ["Sn", 0.8127, 0.7946, 0.637], ["O", 0.4839, 0.1007, 0.7595], ["O", 0.8532, 0.6443, 0.8674], ["O", 0.6984, 0.2518, 0.8563], ["O", 0.7147, 0.0807, 0.768], ["O", 0.9847, 0.9745, 0.8897], ["O", 0.2059, 0.8435, 0.6142], ["O", 0.7944, 0.6642, 0.9648], ["O", 0.7101, 0.2265, 0.7245], ["O", 0.5841, 0.5816, 0.7774], ["O", 0.8768, 0.682, 0.6134], ["Sn", 0.9972, 0.1481, 0.9372], ["O", 0.2607, 0.8585, 0.9615], ["O", 0.4332, 0.4365, 0.6117], ["O", 0.9481, 0.3853, 0.703], ["O", 0.0791, 0.2116, 0.8247], ["O", 0.9857, 0.4913, 0.6141], ["Sn", 0.1237, 0.5764, 0.6901], ["O", 0.3622, 0.3915, 0.822], ["O", 0.0098, 0.4282, 0.7634], ["O", 0.8564, 0.2816, 0.815], ["O", 0.5537, 0.0713, 0.9632], ["O", 0.6725, 0.8056, 0.852], ["O", 0.8791, 0.0735, 0.7171], ["O", 0.6556, 0.0132, 0.8261], ["Sn", 0.2842, 0.9657, 0.7579], ["O", 0.704, 0.7177, 0.9033], ["Sn", 0.7106, 0.4932, 0.7822], ["Si", 0.7581, 0.1676, 0.8376], ["O", 0.4778, 0.0357, 0.6172], ["Sn", 0.5641, 0.231, 0.9391], ["O", 0.6869, 0.1709, 0.9153], ["O", 0.8229, 0.3521, 0.6561], ["O", 0.0105, 0.1618, 0.773], ["O", 0.7926, 0.1817, 0.6147], ["O", 0.0195, 0.2551, 0.9009], ["Sn", 0.3566, 0.4407, 0.7041], ["O", 0.2923, 0.1184, 0.6157], ["O", 0.2522, 0.1992, 0.8695], ["O", 0.3052, 0.9852, 0.661], ["Sn", 0.5254, 0.4208, 0.6431], ["Sn", 0.3246, 0.9196, 0.8658], ["O", 0.1527, 0.3093, 0.9613], ["O", 0.2073, 0.5013, 0.7956], ["Sn", 0.778, 0.4648, 0.8436], ["O", 0.0843, 0.6296, 0.7273], ["O", 0.2081, 0.7069, 0.9131], ["O", 0.9854, 0.983, 0.9596], ["Sn", 0.0565, 0.0975, 0.6471], ["Sn", 0.3361, 0.3557, 0.9436], ["Si", 0.312, 0.9907, 0.6281], ["Sn", 0.4105, 0.5614, 0.8024], ["O", 0.8778, 0.8882, 0.7781], ["O", 0.3926, 0.0846, 0.8409], ["O", 0.6746, 0.8408, 0.9618], ["O", 0.1455, 0.4579, 0.6572], ["O", 0.9415, 0.4671, 0.8649], ["O", 0.3167, 0.654, 0.9603], ["O", 0.4712, 0.7432, 0.8179], ["Sn", 0.4325, 0.2781, 0.8397], ["O", 0.4601, 0.869, 0.9258], ["O", 0.9332, 0.9117, 0.6663], ["O", 0.5861, 0.4356, 0.8628], ["O", 0.4954, 0.5042, 0.9627], ["O", 0.6448, 0.079, 0.6721], ["O", 0.3202, 0.6891, 0.6738], ["Sn", 0.8593, 0.2974, 0.8919], ["O", 0.2265, 0.4991, 0.7184], ["O", 0.3807, 0.2854, 0.7148], ["O", 0.9418, 0.1792, 0.6625], ["O", 0.3329, 0.6276, 0.6188], ["Si", 0.648, 0.1692, 0.7562], ["O", 0.9389, 0.4661, 0.9165], ["Sn", 0.0271, 0.3182, 0.7959], ["O", 0.392, 0.2154, 0.9613], ["Si", 0.3054, 0.7692, 0.9407], ["O", 0.3894, 0.4591, 0.908], ["O", 0.8548, 0.1509, 0.8618], ["O", 0.2532, 0.9825, 0.7188], ["Si", 0.5565, 0.6579, 0.749], ["O", 0.534, 0.5718, 0.7213], ["O", 0.9686, 0.9718, 0.6144], ["Sn", 0.8734, 0.5435, 0.6414], ["Sn", 0.0384, 0.1394, 0.8647], ["O", 0.22, 0.2001, 0.6701], ["O", 0.2088, 0.0388, 0.786], ["O", 0.729, 0.3269, 0.7696], ["Sn", 0.8566, 0.5395, 0.945], ["O", 0.4444, 0.2369, 0.9071], ["O", 0.2646, 0.7888, 0.77], ["O", 0.812, 0.9862, 0.9198], ["O", 0.1914, 0.1703, 0.9223], ["Si", 0.3113, 0.5811, 0.6501], ["Sn", 0.6381, 0.1882, 0.6411], ["Sn", 0.0351, 0.6513, 0.8914], ["O", 0.9424, 0.7194, 0.9205], ["Si", 0.2794, 0.1373, 0.8993], ["O", 0.8451, 0.155, 0.9609], ["Sn", 0.5799, 0.5109, 0.8997], ["Sn", 0.8216, 0.9952, 0.7538], ["O", 0.6595, 0.7929, 0.6175], ["Sn", 0.6518, 0.9914, 0.9396], ["O", 0.0147, 0.5922, 0.9691], ["O", 0.4735, 0.8736, 0.8642], ["O", 0.679, 0.4368, 0.9207], ["O", 0.7128, 0.5826, 0.6546], ["O", 0.5129, 0.2597, 0.664]]}, "definitions": "The barrier for holes is the channel's valence edge less the insulator's, and that for electrons is the insulator's conduction edge less the channel's. By our own rule, the glass's valence edge passes over one filled level for every 20 anions, which in oxides usually puts it 0.2 to 0.7 eV under the highest, and with nitrogen can put it further. Its conduction edge passes over up to as many empty levels that are spread over fewer than ten atoms.", "run_times": ["r²SCAN and HSE06 on the channel's crystal (4 atoms): 11 s on 16 vCPUs (Intel Xeon).", "melt, quench and vibrations of the glass with PET-MAD, 6 runs (105 atoms): 2,353 to 2,868 s each on 4 vCPUs (AMD EPYC).", "r²SCAN relaxation of the glass in the DFT code, 6 runs (105 atoms): 140 to 431 s each on 16 vCPUs (AMD EPYC, Intel Xeon).", "levels of the glass in the DFT code, once with HSE06 and twice with dielectric-dependent PBE0, 6 runs (105 atoms): 284 to 977 s each on 16 vCPUs (AMD EPYC, Intel Xeon).", "melt and quench of the insulator on the channel with PET-MAD, 10 runs (297 atoms): 939 to 1,932 s each on 16 vCPUs (AMD EPYC).", "r²SCAN relaxation of the stack in the DFT code, 10 runs (387 atoms): 397 to 1,516 s each on 16 vCPUs (Intel Xeon)."]}